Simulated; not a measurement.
{"formula": "La11Zn4Al9", "space_group": "Cmmm", "property": "orbital make-up of the electronic states", "method": {"name": "r²SCAN, with Löwdin's projections of the states", "program": "our DFT code", "known_error": "In our tests on 61 crystals, our DFT code and VASP agreed within 0.05 eV on a centre and 1 point on a share nine times in ten, but another choice of orbitals often changes a share by 10 to 60% of itself, and typically moves a centre by 0.1 eV, or by 0.3 for an early metal's d and 0.7 for a metal's p."}, "notes": ["Our DFT code projects the states on free atoms' orbitals, made orthogonal by Löwdin's method, and our own script averages over energy, so counts and shares are approximate.", "A shell's centre is the mean energy of the middle 80% of its filled states, over all its element's atoms, and its marks are the means around their 10% and 90% points. Its count includes its share of the bonds, so a formally empty shell has one too.", "In our tests against measurement (in arXiv:1505.05245 and arXiv:2007.11150), r²SCAN put the d states of Zn and Cd 1.6 to 3.2 eV too high.", "Energies are from the Fermi level, and states are counted down to −12 eV, or −17 for La 5d, Zn 3d and Al 3p. A shell may have gaps between its marks, so its centre is a mean and needn't be a level. Weight in a distant band can pull a mark far out, and the centre too.", "Densities of states are of both spins, and are converged to about 5%, except beside narrow peaks and in dips. Those at the Fermi level are averaged over about 0.1 eV, so beside a steep edge they take in its tail.", "The rest of the states lies in shells that aren't named, such as most elements' outer s, or in no orbital, as between the atoms. Most metals' empty p shells aren't projected on, so their neighbours' counts and shares take in part of that weight.", "The d shell of La is wide enough to take in part of the neighbours' states, so its weight in the filled states and at the Fermi level can be too high.", "The f shell of La is empty in the free atom, so its count is mixed in from other states, and its weight in the filled states and at the Fermi level depends much on the projection."], "caution": "The crystal's structure or ground state is in some doubt; see the notes after the results.", "structure": {"cell": {"a": 14.623, "b": 22.053, "c": 3.895}, "sites": [["La", "2a", 0, 0, 0], ["La", "4g", 0.3039, 0, 0], ["La", "4i", 0, 0.1615, 0], ["La", "4i", 0, 0.3714, 0], ["La", "8p", 0.2283, 0.1796, 0], ["Zn", "8q", 0.1579, 0.396, 0.5], ["Al", "2c", 0.5, 0, 0.5], ["Al", "8q", 0.0978, 0.2711, 0.5], ["Al", "8q", 0.1509, 0.0699, 0.5]], "relaxed_in": "r²SCAN", "starting_structure": "a guess, made by putting other elements into a known structure and scaling its cell"}, "values": {"filled_shells": {"La 5d": {"electrons_per_atom": 2.4, "centre_eV": -1.83, "lower_mark_eV": -4.9, "upper_mark_eV": -0.3}, "La 4f": {"electrons_per_atom": 0.2, "centre_eV": -1.09, "lower_mark_eV": -3.6, "upper_mark_eV": -0.2}, "Zn 3d": {"electrons_per_atom": 9.9, "centre_eV": -7.48, "lower_mark_eV": -7.5, "upper_mark_eV": -7.4}, "Al 3p": {"electrons_per_atom": 2.1, "centre_eV": -1.66, "lower_mark_eV": -4.3, "upper_mark_eV": -0.5}}, "states_at_the_fermi_level_per_eV_per_atom": 0.59, "mean_states_per_eV_per_atom_in_ranges_from_the_fermi_level": {"−1.5 to 0 eV": 0.74, "−0.3 to 0 eV": 0.68, "0 to 0.3 eV": 0.58, "0 to 1.5 eV": 0.91}, "shares_at_the_fermi_level_percent": {"La 5d": 61, "Al 3p": 19, "La 4f": 6, "the rest": 13}, "states_at_the_fermi_level_per_eV_per_atom_of_its_element": {"La 5d": 0.79, "La 4f": 0.084, "Zn 3d": 0.017, "Al 3p": 0.3}}, "ground_state": {"method": "r²SCAN", "program": "our DFT code", "energy_above_hull_meV_per_atom": 87, "magnetic_order": "ferromagnetic", "kind_of_order_is_decided_in_this_method": false}, "notes_on_the_results": {"notes": ["Within 1.5 eV of the Fermi level the density of states, per eV and atom and averaged over about 0.1 eV, is highest (1.27) at the upper end of that range. Within 1.5 eV of the Fermi level it is lowest (0.56) at +0.10 eV.", "The remaining notes are on the crystal's structure and ground state.", "The magnetic order is undecided, since the lowest states are too close to rank with confidence. DFT often gives a metal weak moments that the real one lacks, so this one's may not be real."]}, "run_times": {"this_property": ["Our DFT code, r²SCAN single point with density of states, 2 runs (24 atoms, 612-point k-mesh for the density of states, spin-polarised): 5.8 min (81 k-points) and 7.7 min (350 k-points) on 16 vCPUs (Intel Xeon)."]}}